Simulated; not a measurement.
{"formula": "Lu3BiO3", "space_group": "C2/m", "property": "lattice thermal conductivity", "of": {"temperature_K": 300}, "method": {"name": "the phonons' Boltzmann equation with three-phonon, four-phonon and isotope scattering, and wave-like tunnelling between branches, on forces from r²SCAN", "program": "The DFT code, phono3py 4.13 and FourPhonon 1.3, with our own scripts for the force constants", "known_error": "In our test of r²SCAN near 300 K on 7 crystals with such strongly damped phonons, it was typically a factor of 1.4 from the measured value, and mostly too low."}, "notes": ["The crystal is taken as perfectly ordered, and any mixing of its elements on one kind of site, as in a solid solution, would usually lower the conductivity, and greatly if their masses differ widely.", "The conductivity is a mean over directions, for the perfect lattice as it is at 0 K, whether or not that survives to this temperature.", "The force constants were fitted to the forces in 100 randomly displaced supercells, without the long-range forces of Born charges, for which the crystal's gap in r²SCAN is too narrow.", "The strongest bonds set the cubic forces' share, which says little of a loosely held atom.", "The carriers' medians are weighted by the heat that each mode carries, and that of the free path needn't be the product of the other two. These medians follow whichever modes still carry the heat, so more scattering can raise them.", "Branches are counted from the lowest at each wavevector.", "The phonons' mesh has 650 wavevectors, and a listed mode's share of the heat is that of all its equivalent wavevectors together. The modes nearest Γ also stand for the longer waves that the mesh misses, so their shares, and those of the lowest frequencies, depend on the mesh. The four-phonon rates are sampled at random, so the lifetime and share of a mode that is scattered mostly that way can be far off.", "Tunnelling between branches is in the conductivity, and is left out of the shares of the heat and of the medians.", "An element's sites are numbered in the order in which the structure lists them.", "Wavevectors q are in the reciprocal axes of the conventional cell.", "The vibrations are calculated without spin–orbit coupling, which can shift them with such heavy atoms."], "caution": "Some of these results are doubtful; see the notes after them.", "values": {"conductivity_W_per_m_K": 1.3, "conductivity_by_axis_W_per_m_K": {"a": 1.2, "b": 1.7, "c": 1.0}, "principal_conductivities_W_per_m_K": [0.98, 1.2, 1.7], "isotopically_pure_conductivity_W_per_m_K": 1.3, "conductivity_in_100_nm_grains_W_per_m_K": 1.1, "conductivity_by_axis_within_one_100_nm_grain_W_per_m_K": {"a": 0.96, "b": 1.5, "c": 0.87}, "frequency_below_which_heat_is_carried_in_100_nm_grains_cm-1": {"50%": 67, "90%": 229}, "percent_of_heat_by_the_lowest_three_branches_in_100_nm_grains": 42, "lattice_thermal_diffusivity_mm2_per_s": 0.63, "isochoric_heat_capacity_MJ_per_m3_K": 2.05, "heat_carriers": {"median_free_path_nm": 6.7, "median_speed_km_per_s": 1.8, "median_lifetime_ps": 4.7, "percent_of_heat_capacity_that_carries_half_the_heat": 1.4}, "frequency_below_which_heat_is_carried_cm-1": {"50%": 49, "90%": 173}, "percent_of_heat_by_frequency_cm-1": {"0 to 50": 51, "50 to 100": 26, "100 to 150": 10, "150 to 200": 5, "200 to 250": 1, "250 to 300": 2, "300 to 350": 1, "350 to 400": 2, "over 400": 4}, "percent_of_heat_by_branch": {"1": 16, "2": 23, "3": 11, "4": 5, "5": 4, "6": 3, "7 to 42": 37}, "modes_that_carry_the_most_heat": [{"branch": 3, "at": "q = (1/5, 0, 0)", "equivalent_wavevectors": 2, "frequency_cm-1": 24, "speed_km_per_s": 3.9, "lifetime_ps": 23, "percent_of_heat": 2.9}, {"branch": 2, "at": "q = (1/5, 0, 0)", "equivalent_wavevectors": 2, "frequency_cm-1": 13, "speed_km_per_s": 2.2, "lifetime_ps": 62, "percent_of_heat": 2.5}, {"branch": 1, "at": "q = (1/5, 1/13, −1/5)", "equivalent_wavevectors": 4, "frequency_cm-1": 18, "speed_km_per_s": 2.0, "lifetime_ps": 36, "percent_of_heat": 2.3}, {"branch": 2, "at": "q = (0, 1/13, 0)", "equivalent_wavevectors": 2, "frequency_cm-1": 16, "speed_km_per_s": 2.3, "lifetime_ps": 42, "percent_of_heat": 2.3}, {"branch": 1, "at": "q = (0, 1/13, 0)", "equivalent_wavevectors": 2, "frequency_cm-1": 15, "speed_km_per_s": 2.1, "lifetime_ps": 43, "percent_of_heat": 2.0}, {"branch": 2, "at": "q = (1/5, 1/13, 0)", "equivalent_wavevectors": 4, "frequency_cm-1": 20, "speed_km_per_s": 2.1, "lifetime_ps": 27, "percent_of_heat": 1.9}, {"branch": 3, "at": "q = (1/5, 0, −1/5)", "equivalent_wavevectors": 2, "frequency_cm-1": 25, "speed_km_per_s": 3.7, "lifetime_ps": 14, "percent_of_heat": 1.7}, {"branch": 2, "at": "q = (1/5, 0, −1/5)", "equivalent_wavevectors": 2, "frequency_cm-1": 14, "speed_km_per_s": 2.2, "lifetime_ps": 42, "percent_of_heat": 1.7}], "heat_capacity_weighted_anharmonic_linewidth_percent_of_frequency": 6.9, "that_linewidth_without_four_phonon_scattering_percent": 4.4, "cubic_forces_at_classical_thermal_displacements_percent_of_harmonic": 17, "four_phonon_percent_of_heat_carrying_phonons_scattering": 19, "tunnelling_percent_of_conductivity": 20}, "structure": {"cell": {"a": 12.823, "b": 3.799, "c": 11.508, "beta": 118.26}, "sites": [["Lu", "4i", 0.1221, 0, 0.4412], ["Lu", "4i", 0.129, 0, 0.9038], ["Lu", "4i", 0.3454, 0, 0.7956], ["Bi", "4i", 0.3824, 0, 0.3198], ["O", "4i", 0.0618, 0, 0.1873], ["O", "4i", 0.3109, 0, 0.5927], ["O", "4i", 0.3372, 0, 0.9855]], "relaxed_in": "r²SCAN", "starting_structure": "a guess, made by putting other elements into another crystal's structure, and relaxing or resizing it with learned potentials"}, "ground_state": {"method": "r²SCAN", "program": "dft", "energy_above_hull_meV_per_atom": 45, "magnetic_order": "none"}, "notes_on_the_results": {"notes": ["The direction of the lowest principal value lies 8° from the normal to a and b.", "The conductivity would be 37% higher without four-phonon scattering, and unchanged in the relaxation-time approximation.", "Our own correction for the longest sound waves, which phono3py's mesh samples poorly, gives 9% of the conductivity.", "The grains' walls are taken to scatter every phonon. The conductivity in grains includes 0.26 W/(m K) of tunnelling, which was calculated again with the walls' scattering added to the modes' widths. The values by axis within one grain include tunnelling.", "Tunnelling isn't calculated again for the mean values without four-phonon scattering and with one isotope of each element, but is held at 0.26 W/(m K).", "By the fitted force constants, the lowest optical mode at Γ is 52 cm⁻¹, moving the atoms mostly along a, with 67% of its kinetic energy on Lu (35% on Lu3 and 31% on Lu2) and 30% on Bi; and the lowest mode of the waves that double the cell, at q = (0, 0, 1/2), is 29 cm⁻¹, moving the atoms mostly along b, with 56% of its kinetic energy on Lu (34% on Lu2 and 20% on Lu3) and 39% on Bi. Under 40 cm⁻¹ the fit can be off by tens of cm⁻¹, and can hide a weak instability. A mode can be low because its atoms are heavy, so these shares needn't show which atom is held most loosely.", "At 300 K its phonons are strongly damped. Heat then also shifts their frequencies, which is left out, and can change the value by a third or more.", "A separate calculation of its harmonic spectrum, by frozen waves, found no imaginary mode at its own wavevectors.", "The remaining notes are on the crystal's structure and ground state.", "In r²SCAN, a gap as narrow as this crystal's is often half the real one, or less."]}, "run_times": {"this_property": ["Drawing of randomly displaced supercells: 1 s on 4 vCPUs (Intel Xeon).", "r²SCAN single point, 104 runs: from 24 s (42 atoms, 3×3×3 k-mesh) to 2.3 min (70 atoms, 40 k-points) on 16 vCPUs, summing to 1.8 h.", "phono3py and FourPhonon, phonon Boltzmann transport with three-phonon scattering and randomly sampled four-phonon processes, after a fit of force constants to given forces (14 atoms, 650 three-phonon q-points): 6.6 min on 16 vCPUs (AMD EPYC).", "Together these used 31 vCPU-hours."]}}